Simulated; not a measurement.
{"formula": "CsWBr6", "space_group": "R3m", "property": "Bader charges", "method": {"name": "r²SCAN+U+rVV10 (U = 3 eV on W), with Bader's analysis of the density", "program": "our DFT code", "known_error": "In our tests on over 100 crystals, our DFT code's and VASP's mean charges of an element differed by 0.01 e in the median, and by about 0.3 e at most, in perchlorates, where our DFT code's match a calculation with all the electrons."}, "notes": ["A Bader charge is not an oxidation state: in a salt it's usually smaller, and in an alloy it also counts how the atoms share the space.", "Our own script averages the atoms' charges, and gives any maximum of the density on a bond between two like atoms of a non-metal or metalloid to those atoms.", "The values leave out spin–orbit coupling.", "The remaining notes are on the crystal's structure and ground state.", "The magnetic orders were compared without spin–orbit coupling, which is strong on W, and can change which is lowest.", "r²SCAN+U+rVV10 can choose the wrong magnetic order, or give one to a crystal that really has none.", "With a U, an order of the d orbitals can distort a crystal far more than it really does."], "caution": "The crystal's structure or ground state is in some doubt; see the notes after the results.", "structure": {"cell": {"a": 7.462, "c": 18.19}, "sites": [["Cs", "3a", 0, 0, 0], ["W", "3a", 0, 0, 0.2493], ["Br", "9b", 0.1587, 0.8413, 0.3286], ["Br", "9b", 0.1742, 0.8258, 0.8375]], "relaxed_in": "r²SCAN+U+rVV10 (U = 3 eV on W)", "starting_structure": "a calculated one, made by putting other elements into a structure from the Materials Project or the Crystallography Open Database and relaxing it with the learned potential PET-OMat"}, "values": {"mean_charges_e": {"Cs": 0.86, "W": 2.03, "Br": -0.48}, "mean_basin_volumes_Å3": {"Cs": 35.7, "W": 13.2, "Br": 37.0}}, "ground_state": {"method": "r²SCAN+U+rVV10", "program": "our DFT code", "energy_above_hull_meV_per_atom": 40, "magnetic_order": "ferromagnetic"}, "notes_on_the_results": {"notes": ["The basins leave out 7% of the cell, where the density is under 0.001 electrons per bohr³.", "The remaining notes are on the crystal's structure and ground state.", "The crystal's structure is within 0.1 Å of space group F-43m.", "The crystal's relaxation began in space group F-43m with 8 atoms in the primitive cell, and didn't keep that symmetry.", "Another structure of this formula, one built by analogy with a form of CsWCl₆, in space group C2/c, lies 37 meV per atom below the crystal.", "The gap in r²SCAN+U+rVV10 may be too narrow, but a U on Mo or W can also open a gap in a crystal that is really a metal."]}, "run_times": {"this_property": ["Our DFT code, r²SCAN+U+rVV10 single point with Bader charges (8 atoms, 128 k-points, spin-polarised): 76 s on 4 vCPUs (Intel Xeon)."]}}